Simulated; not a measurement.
{"property": "capture of carriers at a defect's level", "host": "rhombohedral LaAlO₃", "formula": "LaAlO3", "space_group": "R-3c", "defect": "a vacancy of La", "symbol": "v_La", "level": "(-2/-3)", "series": ["Capture at the levels of v_La in rhombohedral LaAlO₃", "Capture at the (-2/-3) level of v_La in rhombohedral LaAlO₃, alone and with a neighbouring defect", "Capture at the (-2/-3) level of defects on a site of La in rhombohedral LaAlO₃", "Capture at the (-2/-3) level of a vacancy on a cation's site, in several hosts"], "method": "Every value is calculated by DFT, and not measured, in our plane-wave PAW DFT code. Each is under its method's name: the screened hybrid HSE06; DD-r²SCAN, which is r²SCAN with a share of 1/ε∞ = 0.226 of unscreened exact exchange; the middle-range hybrid HISS; or plain r²SCAN, whose gap is too narrow. The cell has 160 sites, on r²SCAN's lattice, with one mean-value k-point and smooth cutoffs centred on 510 eV (HSE06 and HISS) and 540 eV (DD-r²SCAN and r²SCAN). Each charge's start came from a search of many sites, shapes and spins in r²SCAN and HSE06, on an earlier build. HSE06 relaxed those starts. To find two states that a downhill path joins, one charge's structure is then given the other charge and relaxed. Each method relaxed both states at those spins, and followed each along the line through the minima, with closed shells kept unpolarised. Lower electronic states were searched for at both minima's structures, and not at the other points. The points take a looser SCF tolerance than the default, which moved a test's energy by under 0.2 meV. Where the carrier leaves its orbital on the defect, the difference of the two curves is extended as a straight line. Levels have Kumagai and Oba's correction (Phys. Rev. B 89, 195205), and count from that method's own band edges. The ions beyond the cell are added, as a second vibration that a point charge displaces, to the relaxation energies, Huang–Rhys factors, light, barriers and cross-sections. Cross-sections follow Alkauskas, Yan and Van de Walle (Phys. Rev. B 90, 075202), on each method's anharmonic curves. All take HSE06's electron–phonon coupling with the bands within 26 meV of the edge, uncorrected for the cell's charge, and a point charge's Sommerfeld factor at HSE06's harmonic mean mass. That analysis is by our own code. There is no spin–orbit coupling, dispersion term, vibrational entropy or narrowing of the gap by vibrations.", "lab_check": {"result": "This kind missed most of the marks that were set before it was compared with measurements. Only its levels passed. The figures are HSE06's, mostly for Si, Ge and GaN, and no gate oxide or silicon nitride was checked.", "levels": "Passed in HSE06 and DD-r²SCAN, and missed in the other two. 55 of 57 were found, and missed by 0.13 eV on average (10% of the gap), and by up to 0.67. DD-r²SCAN's missed by 0.13, HISS's by 0.18 and r²SCAN's by 0.28. Differences within a host missed by 0.14 eV, which is 90% of their mean size, though those over 0.2 eV had the right sign in 93% of pairs. The only three in oxides (Ga₂O₃ and ZnO) were all about 0.4 eV too shallow (34 to 71% of their depth). HSE06's gaps of GaN and AlN are 8% too narrow, and the other hybrids' 5 to 16% too wide. Oxides' gaps may be further off.", "relaxation_energies": "Missed. 20 were too large by 0.17 eV on average (53% of the measured mean), as an offset and not a factor, and the other hybrids' were larger still. In GaN about 0.07 eV of that comes from how the measured ones are defined. Changes within a host were good to 28%, and those over 0.1 eV had the right sign in 96% of pairs. Ten phonon energies were 37% too low, largely as they leave out the ions beyond the cell.", "light": "Missed. All 16 energies were too low, by 0.45 eV on average (17%; DD-r²SCAN's missed by 12% and HISS's by 11%) and by up to 1.3 in ZnO, though changes over 0.2 eV within a host all had the right sign. Ten widths in GaN were within 11% on average, but their order was unreliable.", "cross_sections": "Missed badly. 30 of 44 got a value. The 16 that release under three times their relaxation energy were off by a median factor of 10, and by up to 10⁵. The other 14 were off by a median factor of about 6,000, and by up to 10¹⁰ or more, nearly all too low, as were all 7 at attractive centres.", "barriers": "Missed. The cross-sections' own had a value for only 11, which missed by 0.02 eV on average, or as much as their size. Of the 16 classical barriers on the curves, 8 were under 0.1 eV, and the rest were 0.12 to 2.3 eV. So a high barrier or a small cross-section here doesn't show that the real capture is slow."}, "known_error": "A random sample, of 69 levels of 25 defects, was repeated in HSE06 in a cell about twice as large, at one k-point. In gaps over 2 eV the levels moved by 0.3% of the gap on average, the relaxation energies by 1.5% of their mean and the barriers by 5% of theirs. In narrower gaps those were 1.3%, 7% and 27%, the last mostly in a few cases. Cross-sections typically moved under twofold, but at worst by over 10⁵ (in Ge). By the later, fuller set of those repeats, about one in nine distances between the minima, and one in seven Huang–Rhys factors, moved by 10% or more. Searching 26 crossings in all coordinates changed their barriers by about 20% of their mean, and lowered 5 by over 0.1 eV. In a small cell, VASP's HSE06 repeated 172 sums of the two relaxation energies to 0.3% of their mean in the wider gaps, and to 0.5% in the narrower. In one more it ended in another electronic state, and was 55% higher. A barrier that rests on an extended curve is rough. Searching 61 defects again, with three times the random moves, found a lower state at 7 of their 183 stable charges (4%).", "definitions": "Q is the mass-weighted distance along the straight line from the higher charge's minimum (x = 0) to the lower's (x = 1). A charge's relaxation energy is its energy at the other's structure above its own minimum. Its phonon energy is from the cell's curvature along Q about that minimum, and its Huang–Rhys factor counts the phonons in its relaxation. A barrier on the curves is the least classical energy at which the two states meet, with the carrier at its band's edge. Tunnelling or a crossing off the line can make a real activation energy far lower, and a repulsive centre's field adds to it. Marcus's is (released − λ)²/4λ, for the mean relaxation energy λ, where the two are within twofold. A capture is inverted if it releases more than the final charge's relaxation energy. Light's energies are vertical ones, between the level and that band's edge. They're given where they lie in the gap and both charges keep the carrier on the defect, and don't show that it glows. A width is at half height, for a Gaussian. It takes one vibration along the line for all those in the cell, and so is narrower than they would give wherever soft and stiff ones both take part. A cross-section is for direct capture by many phonons alone, into one final structure, and is the coefficient over √(3kT/m), with the density-of-states mass. It leaves out capture through excited or hydrogen-like states, other vibrations, Auger capture and light, so a real one can be far larger. The carrier is taken to be in its band, though many oxides trap holes by themselves. A host's atom between the sites, with an empty site beside it, has sometimes just swung aside by about 1 Å, with its bonds whole. A small v is a vacancy.", "notes_with_values_in_HSE06_unless_they_name_another_method": ["Some of these results are doubtful; see the notes after them."], "band_gap_eV": {"HSE06": 5.47, "DD-r²SCAN": 6.24, "HISS": 6.16, "r²SCAN": 4.39}, "level_above_valence_band_eV": {"HSE06": 0.79, "DD-r²SCAN": 1.26, "HISS": 1.27, "r²SCAN": 0.28}, "distance_between_the_minima_u½Å": {"HSE06": 4.41, "DD-r²SCAN": 4.05, "HISS": 4.33, "r²SCAN": 0.44}, "longest_move_of_an_atom_Å": {"HSE06": 0.21, "DD-r²SCAN": 0.22, "HISS": 0.24, "r²SCAN": 0.02}, "part_of_each_relaxation_energy_from_ions_beyond_the_cell_eV": 0.33, "states": [{"charge": -2, "net_spin_μB": 1, "structure_in_HSE06": "A 12-fold site of La is empty.", "relaxation_is_a_rough_one_from_an_extended_curve_in": "HSE06, DD-r²SCAN and HISS", "relaxation_energy_eV": {"HSE06": 1.06, "DD-r²SCAN": 1.11, "HISS": 1.38, "r²SCAN": 0.34}, "phonon_energy_meV": {"HSE06": 19, "DD-r²SCAN": 23, "HISS": 23, "r²SCAN": 24}, "Huang_Rhys_factor": {"HSE06": 43.0, "DD-r²SCAN": 39.0, "HISS": 50.0, "r²SCAN": 4.8}}, {"charge": -3, "net_spin_μB": 0, "structure_in_HSE06": "A 12-fold site of La is empty.", "relaxation_energy_eV": {"HSE06": 1.29, "DD-r²SCAN": 1.41, "HISS": 1.53, "r²SCAN": 0.35}, "phonon_energy_meV": {"HSE06": 22, "DD-r²SCAN": 25, "HISS": 24, "r²SCAN": 30}, "Huang_Rhys_factor": {"HSE06": 49.0, "DD-r²SCAN": 48.0, "HISS": 54.0, "r²SCAN": 4.9}}], "electron_capture": {"reaction": "v_La(-2) + e⁻ → v_La(-3)", "centre": "repulsive", "energy_released_eV": {"HSE06": 4.68, "DD-r²SCAN": 4.99, "HISS": 4.89, "r²SCAN": 4.11}, "barrier_rests_on_an_extended_curve_in": "r²SCAN", "barrier_on_the_curves_eV": {"HSE06": "over 2.5", "DD-r²SCAN": "over 2.5", "r²SCAN": "over 2.5"}, "Marcus's_barrier_eV": {"HSE06": "over 2.5", "DD-r²SCAN": "over 2.5", "HISS": 2.02, "r²SCAN": "over 2.5"}, "emitted_light_eV": {"HSE06": 3.38, "DD-r²SCAN": 3.58, "HISS": 3.36, "r²SCAN": 3.76}, "its_width_at_0_K_eV": {"HSE06": 0.5, "DD-r²SCAN": 0.53, "HISS": 0.54, "r²SCAN": 0.38}, "doubts_on_the_cross_section": "In HSE06 the capture releases over three times its relaxation energy, where one vibration gives far too little, and other routes usually take over.", "direct_multiphonon_cross_section_at_300_K_cm²": {"HSE06": "under 1e-24", "DD-r²SCAN": "under 1e-24", "HISS": "under 1e-24", "r²SCAN": "under 1e-24"}, "in_HSE06": {"coupling_eV_per_u½Å": 0.011, "coupling_taken_at": "v_La(-2)", "Sommerfeld_factor_at_300_K": 0.016}}, "hole_capture": {"reaction": "v_La(-3) + h⁺ → v_La(-2)", "centre": "attractive", "energy_released_eV": {"HSE06": 0.79, "DD-r²SCAN": 1.26, "HISS": 1.27, "r²SCAN": 0.28}, "barrier_rests_on_an_extended_curve_in": "HSE06, DD-r²SCAN and HISS", "barrier_on_the_curves_eV": {"HSE06": 0.02, "DD-r²SCAN": 0.01, "HISS": 0.0, "r²SCAN": 0.0}, "Marcus's_barrier_eV": {"HSE06": 0.03, "DD-r²SCAN": 0.0, "HISS": 0.01, "r²SCAN": 0.0}, "absorbed_light_that_frees_the_carrier_eV": {"HSE06": 2.08, "DD-r²SCAN": 2.66, "HISS": 2.8, "r²SCAN": 0.63}, "doubts_on_the_cross_section": "A value over 1.6e-14 cm² passes what s-wave scattering allows at 300 K, so it only shows that the capture is very fast.", "direct_multiphonon_cross_section_at_300_K_cm²": {"HSE06": 4.8e-13, "DD-r²SCAN": 7.7e-13, "HISS": 7.8e-13, "r²SCAN": 2.6e-14}, "its_range_among_the_hybrids_in_decades": 0.2, "in_HSE06": {"coupling_eV_per_u½Å": 0.025, "coupling_taken_at": "v_La(-2)", "Sommerfeld_factor_at_300_K": 23.0, "coefficient_at_300_K_cm³_per_s": 3.4e-06, "cross_section_cm²": {"150 K": 9.4e-13, "450 K": 3.1e-13}, "its_activation_energy_near_300_K_eV": -0.03}}, "agreement_between_methods": {"the_level_lies": {"in the gap's lower half": "HSE06, DD-r²SCAN, HISS and r²SCAN"}, "the_lower_barrier_on_the_curves_is": {"the hole's": "HSE06, DD-r²SCAN, HISS and r²SCAN"}, "the_electron's_capture_is": {"inverted": "HSE06, DD-r²SCAN, HISS and r²SCAN"}, "the_hole's_capture_is": {"not inverted": "HSE06, HISS and r²SCAN", "inverted": "DD-r²SCAN"}, "range_of_λ_among_the_hybrids_as_percent_of_its_mean": 22}, "atoms_in_HSE06": {"orbital_that_takes_the_carrier": "By Löwdin's projections at x = 0.5 and one k-point, which can make like atoms differ, it has 55% on O1 (mostly p), and 7% on the half of the atoms that is furthest from the defect.", "bonds_and_near_distances_that_change_most_Å_from_-2_to_-3": ["La4–O1 2.963 → 2.658", "O4–O1 4.540 → 4.784", "O5–O1 4.540 → 4.783", "O16–La5 2.853 → 2.658", "O15–La6 2.853 → 2.661", "La3–O13 2.848 → 2.662", "La2–O14 2.848 → 2.665", "O17–La1 2.614 → 2.781", "O7–O1 3.599 → 3.762"], "shortest_distances_between_a_vacancy's_neighbours_Å": ["O–O 2.75 → 2.78 (2.68 in the perfect crystal)", "O–O 2.75 → 2.78 (2.68 in the perfect crystal)", "O–O 2.74 → 2.80 (2.70 in the perfect crystal)", "O–O 2.74 → 2.80 (2.70 in the perfect crystal)", "O–O 2.73 → 2.81 (2.68 in the perfect crystal)", "O–O 2.73 → 2.81 (2.68 in the perfect crystal)"], "columns": "atom | place at x = 0, in Å from the defect's middle | move to x = 1, in Å | moments at x = 0 and 1, in μB | Bader charges likewise", "nearest_atoms": ["O1 | 1.23 2.13 0.00 | 0.10 0.18 0.00 | 0.73 0.00 | -1.02 -1.60", "O2 | 1.32 -2.37 -0.06 | 0.01 0.06 0.06 | 0.00 0.00 | -1.60 -1.60", "O3 | -2.71 -0.04 0.06 | 0.05 0.04 -0.06 | 0.00 0.00 | -1.60 -1.60", "O4 | -1.32 -0.89 -2.23 | 0.00 -0.06 -0.05 | 0.00 0.00 | -1.60 -1.59", "O5 | -0.11 -1.59 2.23 | -0.05 -0.03 0.05 | 0.00 0.00 | -1.60 -1.59", "O6 | -1.30 0.97 2.28 | -0.02 -0.03 0.01 | 0.00 0.00 | -1.59 -1.59", "O7 | 1.50 -0.64 -2.28 | -0.01 -0.03 -0.01 | 0.00 0.00 | -1.59 -1.59", "O8 | -0.13 1.66 -2.32 | -0.03 -0.04 0.04 | 0.02 0.00 | -1.58 -1.59", "O9 | 1.50 0.71 2.32 | -0.02 -0.04 -0.04 | 0.02 0.00 | -1.58 -1.59", "O10 | 2.89 -0.05 0.08 | 0.03 0.05 -0.08 | 0.02 0.00 | -1.58 -1.59", "O11 | -1.49 2.48 -0.08 | 0.03 0.05 0.08 | 0.02 0.00 | -1.58 -1.59", "O12 | -1.47 -2.54 0.00 | 0.01 0.02 0.00 | 0.00 0.00 | -1.59 -1.59", "Al1 | 0.00 0.00 -3.23 | 0.00 0.00 0.00 | 0.00 0.00 | 2.59 2.59", "Al2 | 0.00 0.00 3.23 | 0.00 0.01 0.00 | 0.00 0.00 | 2.59 2.59", "La1 | 2.65 1.50 -2.19 | -0.05 0.01 0.07 | 0.00 0.00 | 2.19 2.19", "O13 | 2.51 3.16 2.06 | 0.02 -0.06 0.15 | 0.04 0.00 | -1.58 -1.59", "O14 | 1.49 3.75 -2.06 | -0.05 -0.01 -0.14 | 0.03 0.00 | -1.58 -1.59", "O15 | 3.85 2.43 -0.10 | 0.11 0.05 0.11 | 0.04 0.00 | -1.58 -1.59", "O16 | 0.18 4.55 0.10 | -0.01 0.12 -0.11 | 0.04 0.00 | -1.58 -1.59", "La2 | -0.01 3.08 -4.38 | 0.01 0.01 0.03 | 0.00 0.00 | 2.18 2.18", "La3 | 2.67 1.53 4.38 | 0.00 0.02 -0.03 | 0.00 0.00 | 2.18 2.18", "La4 | 2.71 4.70 0.00 | -0.05 -0.08 0.00 | 0.00 0.00 | 2.18 2.18", "O17 | 2.82 3.04 -4.29 | 0.06 0.07 -0.09 | 0.00 0.00 | -1.60 -1.60", "La5 | 0.01 6.24 -2.19 | -0.01 -0.04 0.01 | 0.00 0.00 | 2.18 2.18", "La6 | 5.40 3.13 2.19 | -0.03 -0.03 -0.01 | 0.00 0.00 | 2.18 2.18"]}, "curves_in_HSE06": {"columns": "x | Q in u½Å | the cell's energy in eV above its own minimum, of v_La(-2) | of v_La(-3). Brackets mark a point that the curve leaves out, as one charge's electrons are changing their state there or before it, and a dash one that wasn't obtained.", "points": ["-1.47 | -6.49 | 2.634 | 6.214", "-1.13 | -4.98 | 1.430 | 4.453", "-0.78 | -3.44 | 0.629 | 3.045", "-0.43 | -1.89 | 0.175 | 1.947", "0.00 | 0.00 | 0.000 | 0.965", "0.25 | 1.10 | 0.050 | 0.552", "0.50 | 2.20 | 0.180 | 0.251", "0.75 | 3.31 | (0.339) | 0.065", "1.00 | 4.41 | (0.411) | 0.000", "1.37 | 6.04 | (0.582) | 0.158", "1.71 | 7.55 | (1.048) | 0.627", "2.04 | 8.99 | (1.848) | 1.431"]}, "host_crystal": {"primitive_cell_Å": ["-2.6844 1.5498 4.3704", "-2.6844 -1.5498 -4.3704", "0.0000 -3.0997 4.3704"], "supercell_matrix": [[-1, 1, -1], [-1, 1, 3], [3, 1, -1]], "nearest_image_Å": 13.1, "means_over_directions_in_r²SCAN": {"optical_permittivity": 4.42, "static_permittivity": 27.1, "mean_longitudinal_optical_phonon_meV": 78}, "masses_of_one_band_and_valley_in_HSE06": {"electron": {"density_of_states": 0.57, "harmonic_mean": 0.56}, "hole": {"density_of_states": 2.6, "harmonic_mean": 1.6}}}, "notes_on_the_results": {"notes_with_values_in_HSE06_unless_they_name_another_method": ["In r²SCAN the carrier's orbital reaches across much of the cell, so its values may depend on the cell's size."]}, "run_times": ["HSE06 relaxation and search for lower electronic states in our DFT code, 3 runs (159 atoms): 23 to 33 s each on one H100.", "HSE06 in our DFT code: both charges' relaxations, the points of both curves, and the searches for lower electronic states (159 atoms): 189 s on one H100.", "HSE06 relaxation of the perfect supercell, and band edges in the primitive cell, in our DFT code (160 atoms): 13 s on one H100.", "HSE06 electron–phonon couplings with the band edges in our DFT code (159 atoms): 123 s on one H100.", "DD-r²SCAN in our DFT code: both charges' relaxations, the points of both curves, and the searches for lower electronic states (159 atoms): 228 s on one H100.", "DD-r²SCAN relaxation of the perfect supercell, and band edges in the primitive cell, in our DFT code (160 atoms): 14 s on one H100.", "HISS in our DFT code: both charges' relaxations, the points of both curves, and the searches for lower electronic states (159 atoms): 349 s on one H100.", "HISS relaxation of the perfect supercell, and band edges in the primitive cell, in our DFT code (160 atoms): 25 s on one H100.", "r²SCAN in our DFT code: both charges' relaxations, the points of both curves, and the searches for lower electronic states (159 atoms): 994 s on 32 vCPUs (AMD EPYC 9755).", "r²SCAN relaxation of the perfect supercell, and band edges in the primitive cell, in our DFT code (160 atoms): 40 s on 32 vCPUs (Intel Xeon)."]}